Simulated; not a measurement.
{"formula": "Pd6AuSb2", "space_group": "C2/m", "property": "Mössbauer parameters", "of": {"nucleus": "197Au"}, "method": {"name": "r²SCAN", "program": "dft", "known_error": "Those of linear gold(I) were 11 to 38% too small, and those of square-planar gold(III) up to 1.9 mm/s off, most of all where the measured one is near zero."}, "notes": ["Spin–orbit coupling is left out, which can move the gradients at and beside Au and Sb. In our tests it moved some heavy elements' by next to nothing, and Bi's in Bi₂Se₃ by over half.", "Where the asymmetry is near 1, the signs and Vzz's axis say little."], "structure": {"cell": {"a": 8.881, "b": 4.009, "c": 8.623, "beta": 101.58}, "sites": [["Pd", "4i", 0.0146, 0, 0.3241], ["Pd", "4i", 0.3245, 0, 0.1084], ["Pd", "4i", 0.3435, 0, 0.4454], ["Au", "2a", 0, 0, 0], ["Sb", "4i", 0.3029, 0, 0.7476]], "relaxed_in": "r²SCAN", "starting_structure": "a calculated one from the Alexandria database"}, "values": {"sites": {"Au": {"isomer_shift_mm_per_s": null, "quadrupole_splitting_mm_per_s": 1.18, "Vzz_1e21_V_per_m2": 9.92, "asymmetry": 0.88, "Vzz_axis": "along b"}}}, "ground_state": {"method": "r²SCAN", "program": "dft", "energy_above_hull_meV_per_atom": 70, "magnetic_order": "none"}, "notes_on_the_results": {"notes": ["The parameters are for atoms at rest. Velocities are for the γ ray of 77.3 keV. The splitting has the sign of eQVzz, for the ground level's tabulated quadrupole moment Q of +547 mb (Stone, IAEA, INDC(NDS)-0833, 2021).", "At Au the isomer shift comes out as +0.69 mm/s.", "By Löwdin's projections in the DFT code, Au's d orbitals hold 9.76 electrons, and dxy + dx²−y² − (dxz + dyz)/2 − dz² is −0.01, with z along the axis of Vzz. These counts move charge from anions to cations, so they compare only between sites with like neighbours, and to about 0.03 electron. A positive imbalance makes Vzz more positive, but uneven p orbitals, which aren't counted, often outweigh it.", "The isomer shift is against a source in Pt, from the density at the nucleus by a straight line that is fitted to the measured shifts of 12 sites. It misses those by nearly a fifth of their range, so the shift isn't given as a value."]}, "run_times": {"this_property": ["r²SCAN single point with electric field gradients (9 atoms, 2,800 k-points): 88 s on 16 vCPUs (Intel Xeon).", "r²SCAN single point with electric field gradients on a coarser k-mesh as a check (9 atoms, 1,296 k-points): 76 s on 4 vCPUs (Intel Xeon).", "r²SCAN single point (9 atoms, 576 k-points): 16 s on 16 vCPUs (AMD EPYC).", "Together these used 33 vCPU-minutes."]}}